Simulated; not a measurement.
{"formula": "Tm3Cu4Si4", "space_group": "Immm", "property": "electric field gradients and quadrupole couplings", "method": {"name": "r²SCAN", "program": "our DFT code", "known_error": "In our tests on 74 crystals, 83 quadrupole couplings of various elements lay typically 10% from the measured ones, and within 25% four times in five, though small ones can be far off."}, "notes": ["The gradients are for atoms at rest. Vzz is the tensor's principal value of largest size. A coupling is the size of eQVzz/h, for the isotope's tabulated quadrupole moment Q (Stone, IAEA, INDC(NDS)-0833, 2021). A site's number counts its element's sites in the structure's order.", "In our tests on five metals of lanthanides with 4f in the core, each relaxed in both codes, our DFT code's and VASP's gradients at atoms other than the lanthanide and Pt differed by up to a quarter, and small ones and their asymmetries by more.", "Any hyperfine field from the 4f moments of Tm is left out.", "The remaining notes are on the crystal's structure and ground state.", "Tm is calculated as trivalent, with its 4f electrons held in the core, so their moment and levels are left out. Its PAW file is pslibrary's, regenerated with an added f projector that was set by agreement with VASP."], "caution": "Some of these results are doubtful; see the notes after them.", "values": {"sites": {"Tm1": {"Vzz_1e21_V_per_m2": null}, "Tm2": {"Vzz_1e21_V_per_m2": null}, "Cu": {"Vzz_1e21_V_per_m2": -2.05, "asymmetry": 0.62, "Vzz_axis": "at 48° to its shortest bond (to Si)", "isotope": "63Cu", "quadrupole_coupling_size_MHz": 10.9, "highest_NQR_line_MHz": 5.8}, "Si1": {"Vzz_1e21_V_per_m2": 2.02, "asymmetry": 0.69}, "Si2": {"Vzz_1e21_V_per_m2": 2.89, "asymmetry": 0.67}}}, "structure": {"cell": {"a": 4.069, "b": 6.466, "c": 13.468}, "sites": [["Tm", "2a", 0, 0, 0], ["Tm", "4j", 0.5, 0, 0.3705], ["Cu", "8l", 0, 0.3086, 0.3304], ["Si", "4h", 0, 0.1856, 0.5], ["Si", "4i", 0, 0, 0.2162]], "relaxed_in": "r²SCAN", "starting_structure": "a calculated one from the Materials Project"}, "ground_state": {"method": "r²SCAN", "program": "our DFT code", "energy_above_hull_meV_per_atom": 0, "magnetic_order_without_4f_moments": "none"}, "notes_on_the_results": {"notes": ["In 10²¹ V/m², Vzz comes out as +8.12 (asymmetry 0.57) at Tm1 and +7.23 (asymmetry 0.03) at Tm2. That isn't given as a value, since the 4f electrons are frozen as a round shell, which leaves out their own gradient.", "By Löwdin's projections, Cu's d orbitals hold 9.69 electrons, and dxy + dx²−y² − (dxz + dyz)/2 − dz² is +0.01, with z along the axis of Vzz. These counts move charge from anions to cations, so they compare only between sites with like neighbours, and to about 0.03 electron. A positive imbalance makes Vzz more positive, but uneven p orbitals, which aren't counted, often outweigh it.", "At Si1 and Si2, a coarser mesh of k-points may change the gradient by up to a quarter, or by 0.04 × 10²¹ V/m² where it is small."]}, "run_times": {"this_property": ["Our DFT code, r²SCAN single point with electric field gradients (11 atoms, 1,080 k-points): 13 s on 16 vCPUs (AMD EPYC).", "Our DFT code, r²SCAN single point with electric field gradients (11 atoms, 480 k-points): 28 s on 4 vCPUs (AMD EPYC).", "Our DFT code, r²SCAN single point (11 atoms, 480 k-points): 35 s on 4 vCPUs (AMD EPYC).", "Together these used 7.7 vCPU-minutes."]}}